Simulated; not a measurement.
{"material": "I4/mmm MoSi₂(001) on P2₁3 CoSi(100)", "family": "joints between two conductors", "design": {"substrate": "CoSi", "film": "MoSi2", "fit": 1}, "method": "One abrupt interface between two stoichiometric slabs in vacuum, at 0 K, with the film strained to the substrate. Indices are on the axes of each space group's standard setting. Each crystal was relaxed beforehand in r²SCAN+rVV10 in VASP. The learned potential PET-MAD ranked its faces and endings, and with D3 chose the arrangement, and but for magnetic metals and some other magnets set the film's thinning and inner displacements and each slab's far face, which DFT holds as they are. r²SCAN+rVV10 in our DFT code (PAW, 480 eV, dipole correction) relaxed up to 6 Å on each side of the interface, and the same atoms of each slab alone, for up to three pairs of endings. The values are those of the pair with the highest work of separation less the cost of its two cuts, which is the potential's less what the bare slabs gain in DFT.", "check_against_measurements": {"summary": "The works were compared with published values for 30 pairs. The 6 pairs of solid elements, whose values rest on estimated surface energies, were 0.27 J/m² off (root mean square), but the 24 of a metal on a carbide, nitride or boride, mostly measured as liquid drops and then raised by 28% (the median by which the solid metals' calculated surface energies exceed their liquids' measured surface tensions), were 1.3 J/m² too high on average, and their differences hardly beat predicting none (1.15 against 1.26 J/m²). The work functions of 41 faces, nearly all of elements, were 0.31 eV off, and 0.11 eV too low on average. Works between other compounds, and the distance, are unchecked. About a fifth of the library was added after this comparison: most of its magnets, ordered alloys and semimetals, every crystal of over 24 atoms, and those with Pr, Nd or a noble gas.", "properties": {"work of separation": {"bar": "missed, with an error in a change of 1.18 J/m², against a bar of 0.45 and 1.44 for predicting no change", "least_change_taken_as_resolved": "1.45 J/m²"}, "contact potential": {"bar": "missed, with an error in a change of 0.41 eV, against a bar of 0.30 and 0.82 for predicting no change", "least_change_taken_as_resolved": "0.45 eV"}}}, "warnings": ["Nothing tests how far the two crystals would react in time, or whether this interface could be grown. Other faces, endings or oxygen contents can give very different values."], "substrate": {"formula": "CoSi", "space_group": "P2_13", "lattice_lengths_A": [4.376, 4.376, 4.376], "face": "(100)", "cells_in_the_ending": 1, "outer_planes_before_relaxing": "CoSi, CoSi at 0.9 Å, CoSi at 2.2 Å", "on_the_relaxed_bare_face": "each element's outermost atom lies at a depth of 0.0 Å for Si and 0.0 Å for Co", "bare_work_function_eV": 4.6}, "film": {"formula": "MoSi2", "space_group": "I4/mmm", "lattice_lengths_A": [3.198, 3.198, 7.817], "face": "(001)", "cells_in_the_ending": 1, "outer_planes_before_relaxing": "Si, Mo at 1.3 Å, Si at 2.6 Å", "on_the_relaxed_bare_face": "each element's outermost atom lies at a depth of 0.0 Å for Si and 1.3 Å for Mo", "note": "The lattice lengths are the unstrained crystal's, and the bare levels the strained film's.", "bare_work_function_eV": 4.64}, "fit": "2 cells of MoSi₂(001) on 1 of CoSi(100), with [1-10] along [010], in 19.1 Å² and 42 atoms; the film is strained by −3.2% and −3.2% in the plane and +1.8% along its normal", "values": {"work_of_separation_J_per_m2": 3.95, "shortest_distance_across_A": 2.16, "contact_potential_eV": 0.04}, "standard_errors": {}, "definitions": {"work_of_separation_J_per_m2": "The energy to part the interface into two relaxed slabs, with the film still strained.", "shortest_distance_across_A": "The shortest distance between an atom of the substrate and one of the film.", "contact_potential_eV": "The film's work function less the substrate's, on the bare faces that join."}, "search": ["the learned potential PET-MAD, with D3's dispersion, relaxed 32 placings, and has a work of separation of 3.88 J/m² for this one", "CoSi ends, before relaxing and in one cell of its face, in CoSi, CoSi at 0.9 Å, CoSi at 2.2 Å", "MoSi₂ ends, before relaxing and in one cell of its face, in Si, Mo at 1.3 Å, Si at 2.6 Å"], "other_endings": [], "bonding": "shortest distance across 2.16 Å (Si–Co, the film's atom first); contacts within 1.17 times their covalent radii and 0.7 Å of both atoms' shortest: Si–Co 15.7 per nm² at 2.16–2.76 Å, Si–Si 5.2 per nm² at 2.49 Å, Mo–Si 5.2 per nm² at 2.87 Å", "structure": {"cell_A": [[4.376, 0.0, 0.0], [0.0, 4.376, 0.0], [0.0, 0.0, 38.4]], "symbols": "Co Si Si Co Co Si Si Co Co Si Si Co Co Si Si Co Co Si Si Co Co Si Si Co Si Mo Si Si Mo Si Si Mo Si Si Mo Si Si Mo Si Si Mo Si", "substrate_atoms": 24, "positions_from_the_learned_potential_A": [[0.47, 1.76, 7.43], [2.67, 2.56, 7.36], [0.42, 3.94, 8.0], [2.64, 0.42, 8.24], [1.74, 2.65, 9.52], [3.97, 1.77, 9.5], [1.77, 0.41, 10.32], [3.92, 3.9, 10.4], [0.46, 1.72, 11.65], [2.6, 2.59, 11.69], [0.41, 3.97, 12.5], [2.64, 0.46, 12.55], [1.73, 2.64, 13.83], [3.97, 1.78, 13.87], [1.78, 0.41, 14.68], [3.92, 3.91, 14.73], [0.46, 1.73, 15.99], [2.6, 2.6, 16.04], [0.41, 3.97, 16.85], [2.62, 0.46, 16.89], [1.73, 2.65, 18.19], [3.97, 1.75, 18.23], [1.72, 0.49, 19.09], [3.89, 3.89, 18.98], [4.12, 0.77, 31.04], [4.12, 2.96, 29.72], [4.12, 0.77, 28.47], [4.12, 2.96, 27.14], [4.12, 0.77, 25.84], [4.12, 2.96, 24.53], [4.12, 0.78, 23.24], [4.12, 2.97, 21.94], [4.12, 0.81, 20.73], [1.94, 2.96, 31.04], [1.93, 0.77, 29.72], [1.94, 2.96, 28.47], [1.93, 0.77, 27.14], [1.93, 2.96, 25.84], [1.93, 0.77, 24.54], [1.93, 2.95, 23.21], [1.92, 0.75, 21.95], [1.96, 2.85, 20.51]], "relaxed_positions_A": [[0.47, 1.76, 7.43], [2.67, 2.56, 7.36], [0.42, 3.94, 8.0], [2.64, 0.42, 8.24], [1.74, 2.65, 9.52], [3.97, 1.77, 9.5], [1.77, 0.41, 10.32], [3.92, 3.9, 10.4], [0.46, 1.72, 11.65], [2.6, 2.59, 11.69], [0.41, 3.97, 12.5], [2.64, 0.46, 12.55], [1.73, 2.64, 13.83], [3.97, 1.78, 13.87], [1.78, 0.41, 14.69], [3.92, 3.92, 14.74], [0.47, 1.73, 16.01], [2.62, 2.6, 16.07], [0.42, 3.97, 16.86], [2.65, 0.46, 16.94], [1.73, 2.68, 18.23], [3.99, 1.77, 18.26], [1.75, 0.52, 19.14], [3.9, 3.91, 19.03], [4.02, 0.74, 31.14], [4.02, 2.92, 29.82], [4.02, 0.74, 28.57], [4.01, 2.92, 27.25], [4.01, 0.74, 25.95], [4.01, 2.93, 24.62], [4.01, 0.76, 23.31], [4.01, 2.95, 21.96], [4.01, 0.81, 20.77], [1.83, 2.92, 31.14], [1.83, 0.74, 29.82], [1.83, 2.92, 28.57], [1.83, 0.74, 27.25], [1.83, 2.92, 25.95], [1.82, 0.73, 24.62], [1.82, 2.91, 23.28], [1.82, 0.71, 22.01], [1.85, 2.83, 20.53]], "largest_force_eV_per_A": 0.021}, "run_times": ["structure search with the learned potential PET-MAD and D3 (42 atoms): 78 s on 16 vCPUs (Intel Xeon).", "r²SCAN+rVV10 relaxation of a slab in our DFT code, 3 runs (18 to 42 atoms): 31 to 55 s each on 16 vCPUs (AMD EPYC, Intel Xeon).", "r²SCAN+rVV10 single point of a slab in our DFT code, 3 runs (18 to 42 atoms): 19 to 54 s each on 16 vCPUs (AMD EPYC, Intel Xeon)."]}